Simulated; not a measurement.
{"formula": "Cu2VTe3", "space_group": "C2/m", "property": "band gap", "method": {"name": "HSE06, without phonons or spin–orbit coupling", "program": "dft", "known_error": "In our tests HSE06 left no gap in two magnets that are measured to have one of about 1 eV or more."}, "notes": ["The calculation keeps the crystal's symmetry, so it could miss a gap that needs orbitals or charges to order, or atoms to pair.", "The remaining notes are on the crystal's structure and ground state.", "r²SCAN can give a metal moments that are too large, or that the real one lacks, and can choose the wrong order."], "caution": "The crystal's structure or ground state is in some doubt; see the notes after the results.", "values": {"band_gap_eV": 0.0}, "structure": {"cell": {"a": 19.845, "b": 3.979, "c": 7.095, "beta": 96.87}, "sites": [["Cu", "4i", 0.0448, 0, 0.1544], ["Cu", "4i", 0.2856, 0, 0.576], ["V", "4i", 0.3495, 0, 0.9426], ["Te", "4i", 0.0868, 0, 0.8342], ["Te", "4i", 0.2485, 0, 0.2102], ["Te", "4i", 0.4157, 0, 0.6361]], "relaxed_in": "r²SCAN", "starting_structure": "a calculated one from the Alexandria database"}, "ground_state": {"method": "r²SCAN", "program": "dft", "energy_above_hull_meV_per_atom": 35, "band_gap_eV": 0.0, "band_gap_with_spin_orbit_eV": 0.0, "magnetic_order": "ferromagnetic", "kind_of_order_is_decided_in_this_method": false}, "notes_on_the_results": {"notes": ["Neither spin has a gap at the Fermi level in HSE06.", "The remaining notes are on the crystal's structure and ground state.", "The magnetic order is undecided, since the lowest states are too close to rank with confidence."]}, "run_times": {"this_property": ["HSE06 single point with band energies (12 atoms, 64 k-points, bands at 9 k-points, spin-polarised): 82 s on 16 vCPUs (AMD EPYC).", "HSE06 single point with band energies (12 atoms, 64 k-points, bands at 9 k-points, spin-polarised): 1.7 min on 32 vCPUs (Intel Xeon).", "PBEsol+U single point, 6 runs (12 atoms, 10 k-points, spin-polarised): 9 to 14 s each on 4 vCPUs (AMD EPYC), summing to 63 s.", "PBEsol+U search for the lowest filling of the orbitals (12 atoms, 10 k-points, spin-polarised, light settings): 33 s on 4 vCPUs (AMD EPYC).", "Together these used 83 vCPU-minutes."]}}